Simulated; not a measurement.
{"formula": "Sm2Pd2Cd", "space_group": "P4/mbm", "property": "electron–phonon coupling and superconductivity", "method": {"name": "Harmonic phonons and their coupling to the electrons by linear response in r²SCAN, without spin–orbit coupling, and then the isotropic Eliashberg equations, with an assumed μ* of 0.13, the conventional value (arXiv:cond-mat/9604124), which we take at the phonons' root mean square energy", "program": "our DFT code", "known_error": "In our tests on 39 superconductors it gave 0.3 to 5.5 times the measured transition temperature, and typically 1.3 times, on 20 its λ was typically 1.5 times the value inferred from experiment, and a few metals that hardly superconduct, or don't, got transitions of up to 12 K, but no crystal in those tests has 4f moments."}, "notes": ["The mesh of phonons stands for a supercell 13 Å wide. The electrons' smearing of 0.4 eV, with which the phonons were calculated, can hide a weak charge-density wave. For the sums over the Fermi surface, the phonons and their coupling were interpolated onto a much denser mesh.", "Spin fluctuations are left out, and if they are strong here they would lower the transition, or remove it. The 4f moments of Sm, which would break the pairs and could remove any transition, are left out.", "Our own script gets the gap at 0 K, which is Δ and not 2Δ, from the isotropic transition by Mitrović's fit, the coherence length from that gap, and the penetration depth from λ and the plasma energy, as means over directions for a crystal without defects.", "The remaining notes are on the crystal's structure and ground state.", "Sm is calculated as trivalent, with its 4f electrons held in the core, so their moment and levels are left out. Its PAW file is pslibrary's, regenerated with an added f projector that was set by agreement with VASP."], "caution": "Some of these results are doubtful; see the notes after them.", "values": {"electron_phonon_coupling_lambda": 0.6, "lambda_by_the_element_that_moves": {"Sm": 0.25, "Pd": 0.22, "Cd": 0.12}, "three_lowest_branches_share_of_lambda_percent": 17, "most_strongly_coupled_share_of_the_zone_that_gives_half_of_lambda_percent": 37, "superconducting_temperature_without_4f_moments_K": 1.5, "superconducting_temperature_at_other_mu_star_without_4f_moments_K": {"0.10": 2.2, "0.16": 0.94}, "superconducting_temperature_anisotropic_without_4f_moments_K": 1.9, "superconducting_temperature_by_mcmillans_formula_without_4f_moments_K": 1.6, "superconducting_temperature_by_allen_and_dynes_formula_without_4f_moments_K": 1.7, "superconducting_gap_without_4f_moments_meV": 0.23, "gap_spread_without_4f_moments_percent": 78, "london_penetration_depth_without_4f_moments_nm": 66, "coherence_length_without_4f_moments_nm": 240, "sommerfeld_coefficient_with_phonon_enhancement_mJ_per_K2_per_mol_of_formula_units": 13, "states_of_both_spins_at_fermi_level_per_eV_per_atom": 0.7, "plasma_energy_eV": 3.8, "root_mean_square_fermi_speed_1e6_m_per_s": 0.42, "coupling_weighted_logarithmic_mean_phonon_energy_meV": 9.0, "coupling_weighted_root_mean_square_phonon_energy_meV": 10, "lambda_times_mean_square_phonon_energy_meV2": 62, "phonon_energy_below_which_half_of_lambda_lies_meV": 9.1, "highest_phonon_energy_meV": 19}, "structure": {"cell": {"a": 7.731, "c": 3.816}, "sites": [["Sm", "4g", 0.1738, 0.6738, 0], ["Pd", "4h", 0.3724, 0.8724, 0.5], ["Cd", "2b", 0, 0, 0.5]], "relaxed_in": "r²SCAN", "starting_structure": "a calculated one from the Materials Project"}, "ground_state": {"method": "r²SCAN", "program": "our DFT code", "energy_above_hull_meV_per_atom": 0, "magnetic_order_without_4f_moments": "none"}, "notes_on_the_results": {"notes": ["The density of states is averaged over much less than 0.1 eV, and a mean over that range differs from it.", "The anisotropic transition temperature is from equations that let the gap vary over the Fermi surface, and follow the density of states away from the Fermi level. At a quarter of that temperature, the middle 90% of the states at the Fermi level have gaps of 0.17 to 0.38 meV, a spread of 78% of their mean.", "With an eighth of the points on the mesh for the Fermi surface, λ comes out within 1%, and the transition within 0.1 K. The full mesh's density of states is within 3% of the converged one. The phonons' own mesh wasn't refined. At q = (0.5, 0, 0) and q = (0.5, 0, 0.5) in the reciprocal axes of the cell that is given, where a distortion would double the primitive cell, the phonons are merely interpolated, so an instability there could be missed."]}, "run_times": {"this_property": ["Our DFT code, r²SCAN single point, 2 runs (10 atoms): 7 s (54 k-points) and 27 s (400 k-points) on 4 vCPUs (AMD EPYC).", "Our DFT code, r²SCAN relaxation (10 atoms, 160 k-points, 4 steps): 27 s on 4 vCPUs (AMD EPYC).", "Our DFT code, r²SCAN relaxation (10 atoms, 400 k-points, 4 steps): 12 s on 16 vCPUs (AMD EPYC).", "Our DFT code, r²SCAN DFPT electron–phonon coupling with its ground state, Boltzmann resistivity and Eliashberg equations (10 atoms, 64 k-points, 8-point q-mesh, 1,728-point fine k- and q-mesh): 45 min on 60 vCPUs (Intel Xeon).", "Together these used 45 vCPU-hours."]}}